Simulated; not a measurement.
{"formula": "CoIr", "space_group": "P4/mmm", "property": "Bader charges", "method": {"name": "r²SCAN, with Bader's analysis of the density", "program": "our DFT code", "known_error": "In our tests on over 100 crystals, our DFT code's and VASP's mean charges of an element differed by 0.01 e in the median, and by about 0.3 e at most, in perchlorates, where our DFT code's match a calculation with all the electrons."}, "notes": ["A Bader charge is not an oxidation state: in a salt it's usually smaller, and in an alloy it also counts how the atoms share the space.", "Our own script averages the atoms' charges, and gives any maximum of the density on a bond between two like atoms of a non-metal or metalloid to those atoms.", "Electrons between the atoms, as in an electride, count as an atom's unless the density has a maximum there.", "The values leave out spin–orbit coupling.", "The remaining notes are on the crystal's structure and ground state.", "r²SCAN puts the magnetic metals Cr, Fe and Co too low in energy beside many of their compounds, so one that has been made can seem unstable, most of all where that element is among its competing phases.", "r²SCAN can give a metal moments that are too large, or that the real one lacks, and can choose the wrong order."], "caution": "The crystal's structure or ground state is in some doubt; see the notes after the results.", "values": {"mean_charges_e": {"Co": 0.47, "Ir": -0.47}, "mean_basin_volumes_Å3": {"Co": 9.5, "Ir": 15.8}}, "structure": {"cell": {"a": 2.677, "c": 3.523}, "sites": [["Co", "1a", 0, 0, 0], ["Ir", "1d", 0.5, 0.5, 0.5]], "relaxed_in": "r²SCAN", "starting_structure": "a calculated one from the Alexandria database"}, "ground_state": {"method": "r²SCAN", "program": "our DFT code", "energy_above_hull_meV_per_atom": 67, "magnetic_order": "antiferromagnetic"}, "notes_on_the_results": {"notes": ["The remaining notes are on the crystal's structure and ground state.", "Another structure of this formula, one from the Materials Project in space group P-6m2, lies 56 meV per atom below the crystal."]}, "run_times": {"this_property": ["Our DFT code, r²SCAN single point with Bader charges (4 atoms, 4,056 k-points, spin-polarised): 91 s on 4 vCPUs (Intel Xeon)."]}}